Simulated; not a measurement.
{"material": "amorphous Mg₀.₇Sc₀.₃O₁.₁₅ on monolayer WSe₂", "family": "amorphous insulators on monolayer channels", "design": {"channel": "WSe2", "host": "Mg", "guest": "Sc", "share": 0.3, "nitrogen": 0}, "what": "one cell of amorphous Mg₀.₇Sc₀.₃O₁.₁₅", "formula": "Mg42Sc18O69", "method": "Quenched from the melt with the learned potential PET-MAD, which also gave the vibrations, and relaxed with its cell in r²SCAN (our DFT code). The gap with vibrations is from one snapshot, so its difference from the gap at rest is noisy. A gap is at Γ. It passes over one filled level for every 20 anions, and up to as many empty ones that are spread over fewer than ten atoms. The optical permittivity is from r²SCAN in VASP.", "check_against_measurements": {"summary": "This method failed its check, against 20 barriers for holes by photoemission on MoS₂ and WS₂ of one or more layers. A change of insulator was 1.31 eV off (root mean square), where 0.5 was allowed and predicting no change gives 1.28. The values were 1.0 eV off, and the worst, one each of TiO₂ and ZnO, 2.5 eV. Three changes of channel on silica were 0.95 eV off, against 0.57. Six conduction edges by internal photoemission were from 0.4 eV too low to 1.4 eV too high. These figures are from before hydrogen was tethered to the anions in the melt. The channel's gap, which the barrier for electrons subtracts, is unchecked, as are the density, the permittivity and the bonds.", "properties": {}}, "caveats": ["By our own rule, a cell is partly crystallised if its cations' strongest Bragg peak is over half a perfect crystal's. Glassy ones have 0.15 to 0.4 of it, and some lie between.", "The hybrid's gaps of these glasses can miss those of real films by about 2 eV either way. Silica's is 9.9 eV against a measured 8.9 (Afanas'ev and Stesmans, 2000)."], "quench_ps": 14.4, "partly_crystallised": false, "density_g_cm3": 3.222, "optical_permittivity_zz": 3.308, "gap_ev": {"r2scan": 3.904, "hse06": 4.862, "dielectric_dependent_pbe0": 6.069, "dielectric_dependent_pbe0_with_vibrations": 5.856}, "cations": {"Mg": {"anions_around": 4.69, "median_bond_angstrom": 2.049}, "Sc": {"anions_around": 5.389, "median_bond_angstrom": 2.073}}, "largest_force_left_ev_angstrom": 0.04, "structure_from_learned_potential": {"lattice_angstrom": [[11.481, 0.0, 0.0], [0.0, 11.481, 0.0], [0.0, 0.0, 11.481]], "sites_fractional": [["Mg", 0.9434, 0.3554, 0.5944], ["Sc", 0.1974, 0.7753, 0.1027], ["Mg", 0.1404, 0.042, 0.0002], ["O", 0.6174, 0.7929, 0.0003], ["O", 0.0174, 0.2833, 0.4474], ["Sc", 0.2441, 0.3186, 0.0852], ["Mg", 0.787, 0.087, 0.2313], ["O", 0.2425, 0.5654, 0.7808], ["Mg", 0.9167, 0.6749, 0.2471], ["Sc", 0.8328, 0.2253, 0.7998], ["O", 0.17, 0.3565, 0.2392], ["Mg", 0.1509, 0.1836, 0.5107], ["O", 0.1346, 0.7052, 0.9539], ["O", 0.6554, 0.9846, 0.3114], ["Mg", 0.2937, 0.0852, 0.7085], ["O", 0.5182, 0.1226, 0.9424], ["Mg", 0.3106, 0.0237, 0.1995], ["O", 0.3512, 0.7325, 0.1813], ["O", 0.8237, 0.4487, 0.5068], ["O", 0.9335, 0.8963, 0.6965], ["O", 0.6199, 0.5326, 0.0241], ["O", 0.0639, 0.4534, 0.6681], ["Sc", 0.9795, 0.8621, 0.5246], ["Mg", 0.7198, 0.1956, 0.5364], ["Mg", 0.319, 0.82, 0.6167], ["O", 0.1035, 0.6641, 0.2063], ["O", 0.2018, 0.1051, 0.3329], ["Mg", 0.9741, 0.6579, 0.977], ["O", 0.1083, 0.2058, 0.0513], ["Sc", 0.4238, 0.5593, 0.7464], ["O", 0.3508, 0.1998, 0.159], ["O", 0.5942, 0.5075, 0.779], ["Mg", 0.2738, 0.7282, 0.8532], ["O", 0.3165, 0.9864, 0.5761], ["O", 0.2479, 0.3476, 0.8866], ["O", 0.8678, 0.8426, 0.2325], ["Mg", 0.6901, 0.1296, 0.9836], ["O", 0.1567, 0.9445, 0.1376], ["O", 0.8455, 0.9622, 0.4707], ["O", 0.4632, 0.6008, 0.3334], ["O", 0.6308, 0.057, 0.5852], ["O", 0.7333, 0.0131, 0.8096], ["Mg", 0.611, 0.6497, 0.8966], ["Mg", 0.8373, 0.7474, 0.7215], ["O", 0.8113, 0.4055, 0.9622], ["O", 0.2746, 0.1028, 0.8891], ["Mg", 0.3945, 0.5674, 0.4946], ["Mg", 0.1968, 0.5197, 0.943], ["Mg", 0.9447, 0.2932, 0.0216], ["Sc", 0.786, 0.8085, 0.0759], ["Mg", 0.2197, 0.3923, 0.7101], ["Mg", 0.8745, 0.9964, 0.9262], ["Mg", 0.0475, 0.4841, 0.1795], ["O", 0.5656, 0.8287, 0.4546], ["O", 0.0694, 0.0289, 0.5282], ["Sc", 0.6454, 0.3982, 0.9031], ["O", 0.9667, 0.5275, 0.3339], ["Sc", 0.8624, 0.377, 0.3418], ["O", 0.3086, 0.8471, 0.9644], ["O", 0.6614, 0.24, 0.8262], ["Mg", 0.4968, 0.2194, 0.0818], ["O", 0.158, 0.191, 0.687], ["O", 0.6726, 0.7428, 0.7606], ["Mg", 0.6035, 0.7243, 0.596], ["Mg", 0.1362, 0.2154, 0.861], ["O", 0.9525, 0.0882, 0.2648], ["O", 0.8529, 0.1605, 0.9639], ["O", 0.481, 0.3508, 0.9773], ["Mg", 0.6297, 0.2655, 0.306], ["Mg", 0.0467, 0.8466, 0.829], ["O", 0.0435, 0.0207, 0.8631], ["Mg", 0.1505, 0.4051, 0.4062], ["Mg", 0.788, 0.9875, 0.6389], ["O", 0.6984, 0.4238, 0.2698], ["O", 0.5937, 0.5664, 0.5272], ["O", 0.4242, 0.1968, 0.7088], ["O", 0.4901, 0.1967, 0.3955], ["Sc", 0.0958, 0.6274, 0.6819], ["Sc", 0.4241, 0.7787, 0.3443], ["O", 0.2959, 0.494, 0.089], ["Mg", 0.9293, 0.114, 0.4356], ["O", 0.6081, 0.3134, 0.5706], ["Mg", 0.3935, 0.2507, 0.8696], ["Mg", 0.7611, 0.4908, 0.1115], ["O", 0.7633, 0.6678, 0.3401], ["Sc", 0.2233, 0.9558, 0.4303], ["Sc", 0.4365, 0.2871, 0.5575], ["Sc", 0.5732, 0.1006, 0.7519], ["O", 0.038, 0.4847, 0.9954], ["Mg", 0.8731, 0.6092, 0.4713], ["O", 0.0267, 0.682, 0.5309], ["Mg", 0.4491, 0.7823, 0.0477], ["Mg", 0.0623, 0.2128, 0.2332], ["O", 0.1797, 0.7917, 0.7207], ["Mg", 0.3272, 0.2225, 0.3294], ["O", 0.8214, 0.3909, 0.7245], ["Mg", 0.5946, 0.9964, 0.1549], ["O", 0.4264, 0.6904, 0.6397], ["O", 0.2895, 0.7759, 0.45], ["O", 0.8519, 0.637, 0.0947], ["O", 0.3889, 0.9579, 0.3389], ["Mg", 0.4523, 0.5108, 0.0267], ["Sc", 0.9407, 0.4562, 0.8359], ["O", 0.9908, 0.2928, 0.8433], ["Mg", 0.6323, 0.8789, 0.8491], ["O", 0.2405, 0.5466, 0.4039], ["O", 0.3753, 0.4391, 0.6269], ["O", 0.2751, 0.2945, 0.4741], ["O", 0.6387, 0.1748, 0.1558], ["O", 0.9351, 0.3414, 0.1857], ["Mg", 0.14, 0.6868, 0.3915], ["O", 0.4298, 0.6431, 0.9126], ["O", 0.7974, 0.7528, 0.5522], ["O", 0.0826, 0.8535, 0.3777], ["Mg", 0.3101, 0.5694, 0.2457], ["O", 0.486, 0.9492, 0.7899], ["O", 0.8695, 0.1567, 0.6335], ["Mg", 0.0145, 0.9349, 0.2455], ["Sc", 0.7432, 0.8373, 0.3886], ["Sc", 0.4003, 0.9915, 0.9354], ["O", 0.7448, 0.9844, 0.0707], ["O", 0.4435, 0.9579, 0.1048], ["Mg", 0.0251, 0.0648, 0.6916], ["Sc", 0.5307, 0.0118, 0.4347], ["O", 0.7781, 0.2102, 0.379], ["Sc", 0.6835, 0.4546, 0.6212], ["Mg", 0.6301, 0.5606, 0.358], ["O", 0.9054, 0.8268, 0.9475], ["O", 0.9549, 0.6393, 0.7932]]}, "structure_after_r2scan": {"lattice_angstrom": [[11.436, 0.174, -0.027], [0.174, 11.708, -0.026], [-0.027, -0.026, 11.297]], "sites_fractional": [["Mg", 0.9504, 0.3689, 0.5947], ["Sc", 0.1963, 0.7814, 0.0985], ["Mg", 0.1374, 0.0486, 0.9983], ["O", 0.6153, 0.7895, 0.0037], ["O", 0.008, 0.2781, 0.447], ["Sc", 0.2408, 0.32, 0.0882], ["Mg", 0.7835, 0.0837, 0.2369], ["O", 0.2436, 0.5618, 0.7748], ["Mg", 0.9152, 0.6724, 0.2438], ["Sc", 0.8381, 0.2308, 0.7983], ["O", 0.1752, 0.3524, 0.2505], ["Mg", 0.1466, 0.1854, 0.5107], ["O", 0.1387, 0.7054, 0.9486], ["O", 0.6516, 0.9826, 0.3109], ["Mg", 0.294, 0.0899, 0.7063], ["O", 0.5171, 0.1205, 0.9432], ["Mg", 0.309, 0.0306, 0.2009], ["O", 0.3478, 0.7339, 0.1788], ["O", 0.8256, 0.4562, 0.5073], ["O", 0.9327, 0.8897, 0.6981], ["O", 0.6158, 0.528, 0.0294], ["O", 0.0928, 0.4564, 0.6113], ["Sc", 0.9827, 0.8634, 0.5244], ["Mg", 0.7197, 0.1912, 0.5402], ["Mg", 0.3196, 0.8221, 0.6166], ["O", 0.0944, 0.6761, 0.1998], ["O", 0.2008, 0.1125, 0.3378], ["Mg", 0.9821, 0.6616, 0.9859], ["O", 0.1093, 0.2092, 0.0514], ["Sc", 0.4288, 0.5594, 0.7446], ["O", 0.3486, 0.2, 0.158], ["O", 0.5973, 0.5026, 0.7834], ["Mg", 0.2764, 0.7248, 0.8466], ["O", 0.3166, 0.9857, 0.5777], ["O", 0.25, 0.3507, 0.8816], ["O", 0.8665, 0.8398, 0.2336], ["Mg", 0.6935, 0.1265, 0.9813], ["O", 0.1567, 0.9489, 0.1355], ["O", 0.8445, 0.9601, 0.47], ["O", 0.4665, 0.6061, 0.3309], ["O", 0.628, 0.0591, 0.5839], ["O", 0.7274, 0.0019, 0.8103], ["Mg", 0.6126, 0.6446, 0.9026], ["Mg", 0.8394, 0.7436, 0.7234], ["O", 0.8067, 0.3964, 0.9741], ["O", 0.2735, 0.1069, 0.8892], ["Mg", 0.3985, 0.5751, 0.4929], ["Mg", 0.1978, 0.5204, 0.9403], ["Mg", 0.9429, 0.2788, 0.029], ["Sc", 0.7852, 0.8084, 0.075], ["Mg", 0.2325, 0.3962, 0.6943], ["Mg", 0.8745, 0.9891, 0.9198], ["Mg", 0.0487, 0.4769, 0.1849], ["O", 0.5635, 0.832, 0.4564], ["O", 0.0683, 0.0281, 0.5282], ["Sc", 0.6401, 0.3921, 0.9098], ["O", 0.9644, 0.5254, 0.3309], ["Sc", 0.8634, 0.3728, 0.3461], ["O", 0.3086, 0.848, 0.9551], ["O", 0.6646, 0.2364, 0.8273], ["Mg", 0.4961, 0.2182, 0.0843], ["O", 0.1506, 0.1865, 0.6875], ["O", 0.6749, 0.7342, 0.7662], ["Mg", 0.6062, 0.7256, 0.5975], ["Mg", 0.1394, 0.2266, 0.8582], ["O", 0.9519, 0.0866, 0.2629], ["O", 0.8576, 0.1533, 0.9577], ["O", 0.4796, 0.3488, 0.9797], ["Mg", 0.6291, 0.2675, 0.3096], ["Mg", 0.0521, 0.843, 0.8287], ["O", 0.0436, 0.0122, 0.8626], ["Mg", 0.1479, 0.4198, 0.4297], ["Mg", 0.787, 0.9833, 0.6404], ["O", 0.6979, 0.422, 0.274], ["O", 0.5944, 0.5705, 0.5303], ["O", 0.4244, 0.1979, 0.7066], ["O", 0.4844, 0.1998, 0.3927], ["Sc", 0.0975, 0.6232, 0.6723], ["Sc", 0.4261, 0.783, 0.3424], ["O", 0.2939, 0.4918, 0.0925], ["Mg", 0.9273, 0.1106, 0.4376], ["O", 0.6137, 0.3172, 0.5627], ["Mg", 0.3932, 0.2483, 0.8708], ["Mg", 0.7579, 0.4932, 0.1186], ["O", 0.7598, 0.6691, 0.3359], ["Sc", 0.2215, 0.9595, 0.4298], ["Sc", 0.4415, 0.2881, 0.5549], ["Sc", 0.5735, 0.0959, 0.7549], ["O", 0.041, 0.4905, 0.0024], ["Mg", 0.8721, 0.6116, 0.4689], ["O", 0.0241, 0.6869, 0.5227], ["Mg", 0.4464, 0.7818, 0.0454], ["Mg", 0.0632, 0.2117, 0.2462], ["O", 0.1765, 0.7846, 0.7115], ["Mg", 0.3153, 0.236, 0.3303], ["O", 0.827, 0.3936, 0.7257], ["Mg", 0.5931, 0.9965, 0.1508], ["O", 0.4273, 0.6942, 0.6463], ["O", 0.2928, 0.7775, 0.4486], ["O", 0.8462, 0.6356, 0.088], ["O", 0.3859, 0.9579, 0.3385], ["Mg", 0.449, 0.509, 0.0284], ["Sc", 0.9253, 0.4605, 0.8614], ["O", 0.9919, 0.3046, 0.8483], ["Mg", 0.6293, 0.8719, 0.8491], ["O", 0.2427, 0.5529, 0.4007], ["O", 0.388, 0.4439, 0.6199], ["O", 0.2707, 0.2967, 0.488], ["O", 0.6403, 0.1738, 0.1569], ["O", 0.9399, 0.3377, 0.1903], ["Mg", 0.1428, 0.6947, 0.3864], ["O", 0.4285, 0.6393, 0.914], ["O", 0.7918, 0.7537, 0.5528], ["O", 0.0865, 0.859, 0.3756], ["Mg", 0.3146, 0.5746, 0.2451], ["O", 0.4855, 0.9495, 0.7884], ["O", 0.8659, 0.1459, 0.6406], ["Mg", 0.0105, 0.9331, 0.2413], ["Sc", 0.7413, 0.8365, 0.3895], ["Sc", 0.3976, 0.9913, 0.9347], ["O", 0.7447, 0.982, 0.0677], ["O", 0.4411, 0.9561, 0.1048], ["Mg", 0.0266, 0.0614, 0.6935], ["Sc", 0.5264, 0.0125, 0.4347], ["O", 0.7768, 0.2068, 0.3809], ["Sc", 0.6845, 0.4551, 0.6211], ["Mg", 0.6324, 0.5618, 0.3592], ["O", 0.9084, 0.822, 0.9475], ["O", 0.9572, 0.6253, 0.7878]]}, "run_times": ["r²SCAN and HSE06 on the channel in our DFT code, 2 runs (3 to 12 atoms): 24 to 45 s each on 16 vCPUs (AMD EPYC, Intel Xeon).", "melt, quench and vibrations of the glass with PET-MAD, 6 runs (129 atoms): 1,053 to 1,224 s each on 4 vCPUs (Intel Xeon).", "r²SCAN relaxation of the glass in our DFT code, 6 runs (129 atoms): 95 to 346 s each on 16 vCPUs (AMD EPYC, Intel Xeon).", "levels of the glass in our DFT code, once with HSE06 and twice with dielectric-dependent PBE0, 6 runs (129 atoms): 349 to 527 s each on 16 vCPUs (AMD EPYC).", "melt and quench of the film with PET-MAD, 16 runs (156 atoms): 1,357 to 3,594 s each on 4 vCPUs (AMD EPYC, Intel Xeon).", "relaxation of the sheet on the film with PET-MAD and D3, 16 runs (192 atoms): 542 to 952 s each on 4 vCPUs (AMD EPYC).", "r²SCAN+rVV10 relaxation of the stack in our DFT code, 16 runs (192 atoms): 79 to 324 s each on 16 vCPUs (AMD EPYC, Intel Xeon)."]}